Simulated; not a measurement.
{"formula": "Sc2Ni3IrSn4", "space_group": "P-4m2", "property": "magnetic moments under pressure", "method": {"name": "r²SCAN, from cells of slightly less and more volume with the shape and atoms relaxed, at 0 K", "program": "dft", "known_error": "In our tests of r²SCAN on three strongly magnetic metals, the net moment's fall with pressure was within 12% of the measured one in two of them, but three times too small in YFe₂, and in 29 crystals whose d ln m/d ln V was 1 or more, another meta-GGA found no magnetic order in half, and typically differed by a factor of two in the rest."}, "notes": ["The values leave out spin–orbit coupling.", "The remaining notes are on the crystal's structure and ground state.", "r²SCAN puts grey tin, the reference for Sn, about 0.1 eV per atom too far below white tin, the metal (against the real difference in Mehl et al., arXiv:2010.07168). So a metal's formation energy can be about 0.1 eV too high for each Sn atom, as our fit to measured intermetallics also finds, with a wide scatter. That changes its energy above the hull only where elemental Sn is a competing phase."], "caution": "Some of these results are doubtful; see the notes after them.", "structure": {"cell": {"a": 4.21, "c": 10.549}, "sites": [["Sc", "2g", 0, 0.5, 0.2342], ["Ni", "1a", 0, 0, 0], ["Ni", "2g", 0, 0.5, 0.6316], ["Ir", "1b", 0.5, 0.5, 0], ["Sn", "1c", 0.5, 0.5, 0.5], ["Sn", "1d", 0, 0, 0.5], ["Sn", "2g", 0, 0.5, 0.8585]], "relaxed_in": "r²SCAN", "starting_structure": "a guess, made by putting other elements into a known structure and scaling its cell"}, "values": {"log_moment_slope_with_log_volume": 8.69, "hydrostatic_bulk_modulus_GPa": 98.2}, "ground_state": {"method": "r²SCAN", "program": "dft", "energy_above_hull_meV_per_atom": 221, "magnetic_order": "ferromagnetic", "kind_of_order_is_decided_in_this_method": false}, "notes_on_the_results": {"notes": ["With 2% less and more volume (steps of 0.02 in ln V), and the shape and atoms relaxed, in the same magnetic order, the pressure changes by +2.06 and −1.87 GPa, which is a bulk modulus of 98.2 GPa. Each 1% of volume changes a by 0.53% and c by −0.06%.", "The integral of the spin density's size, which is 0.08 μB per atom, changes by −20.05% when squeezed and by +14.73% when stretched, so d ln m/d ln V is 8.69. The net moment changes by −0.114 and +0.086 μB per formula unit.", "A small strain leads to a lower energy, so the structure may be unstable, and these results are for it with its symmetry kept.", "The remaining notes are on the crystal's structure and ground state.", "The magnetic order is undecided, since the lowest states are too close to rank with confidence. DFT often gives a metal weak moments that the real one lacks, so this one's may not be real."]}, "run_times": {"this_property": ["r²SCAN relaxation in a fixed cell, 7 runs (10 atoms, 486 k-points, spin-polarised): from 26 s (3 steps) to 70 s (5 steps) on 16 vCPUs (AMD EPYC), summing to 4.5 min."]}}